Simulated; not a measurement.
{"formula": "Bi2GeO5", "space_group": "Pnma", "property": "vacancy", "of": {"defect": "Bi vacancy", "charge": 0}, "method": {"name": "r²SCAN supercell, relaxed in a fixed cell", "program": "dft", "known_error": "In 25 pure metals the vacancy's energy was 0.3 eV from the measured one on average and up to 1.1 eV off, and five vacancies other than O's in compounds with a gap were 0.2 to 1.1 eV too low; no alloy or metallic compound was checked, and of magnetic compounds only two oxides, whose O vacancies were 0.3 and 0.9 eV too high."}, "notes": ["Only the neutral defect was calculated, though in a crystal with a gap a charged one may cost less.", "An element's sites are numbered in the order in which the structure lists them.", "The values leave out spin–orbit coupling.", "The remaining notes are on the crystal's structure and ground state.", "A real form can lie above another if it is made at high pressure or temperature. DFT can also misrank two forms, as r²SCAN puts rutile above anatase, and hcp Co above bcc.", "With spin–orbit coupling a gap in r²SCAN is usually too narrow, so it needn't be nearer the real one than the gap without."], "caution": "The crystal's structure or ground state is in some doubt; see the notes after the results.", "values": {"formation_energy_with_its_atom_put_in_its_element_eV": null, "element_as": null, "change_of_net_moment_muB": null}, "structure": {"cell": {"a": 11.172, "b": 3.924, "c": 10.954}, "sites": [["Bi", "4c", 0.0678, 0.25, 0.2123], ["Bi", "4c", 0.1425, 0.25, 0.5448], ["Ge", "4c", 0.2124, 0.25, 0.8569], ["O", "4c", 0.0091, 0.25, 0.3963], ["O", "4c", 0.0636, 0.25, 0.8098], ["O", "4c", 0.2549, 0.25, 0.0148], ["O", "4c", 0.2611, 0.25, 0.369], ["O", "4c", 0.3199, 0.25, 0.7363]], "relaxed_in": "r²SCAN", "starting_structure": "a calculated one from the Materials Project"}, "ground_state": {"method": "r²SCAN", "program": "dft", "energy_above_hull_meV_per_atom": 52, "magnetic_order": "none"}, "notes_on_the_results": {"notes": ["Its energy isn't settled. Of the 55 atoms over 5.0 Å away, it moves 6 by more than the 0.5 Å that is allowed. The largest such move is O's 0.68 Å, so the supercell may be too small for it, or the crystal unstable. The crystal itself has a lower form, into which the defect lets it relax. With the atom put back, the supercell of 96 atoms relaxes to 7 meV per atom under the crystal, or 0.71 eV in all. There O has moved furthest, by 0.67 Å, and to within 0.1 Å the space group is P1. In a supercell of 96 atoms that repeats every 11.0 Å, the calculation gave 4.64 eV for the vacancy on Bi2, against rhombohedral Bi (space group R-3m). The vacancy is set against the supercell relaxed without it, which lies 0.71 eV under the undistorted crystal. The cell's net moment changed by 1.00 μB. A lone vacancy's energy in this crystal may be very different, so nothing here counts as a value. A learned potential (PET-OMat) finds the crystal itself ready to distort, as DFT does, so DFT started from the undistorted crystal. There was no general search for other minima, and one may be lower. 15 further starting structures for DFT had a new bond between two of the vacancy's anions, or one anion moved into the empty site. One of the first kind gave the lowest form. Its lead over the other forms may include the crystal's own gain.", "The remaining notes are on the crystal's structure and ground state.", "Another structure of this formula, one from the Materials Project in space group Cmc2_1, lies 44 meV per atom below the crystal.", "The ground state's band edges weren't searched for again with spin–orbit coupling, so its gap with that may be too wide.", "Without spin–orbit coupling, a wide gap in r²SCAN of an oxide of Bi is typically within about 10% of the measured edge of absorption."]}, "run_times": {"this_property": ["The learned potential PET-OMat, relaxations of a supercell with a vacancy (95 atoms, 2 defect positions): 2.0 min on 16 vCPUs (Intel Xeon).", "r²SCAN relaxation in a fixed cell, 32 runs (4 k-points): from 48 s (95 atoms, 12 steps) to 4.5 min (95 atoms, 47 steps) on 16 vCPUs, summing to 60 min.", "r²SCAN single point, 37 runs: from 11 s (32 atoms, 81 k-points) to 4.0 min (95 atoms, 3×3×3 k-mesh, spin-polarised) on 16 vCPUs, summing to 32 min.", "Together these used 25 vCPU-hours.", "Its runs, timed or not, include those on the perfect crystal, but not any shared ones behind its element's energy."]}}